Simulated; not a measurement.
{"series": "Permittivity and gap: rock-salt MO with 2 Sr for M in 16 formula units, with its cations in a quasi-random order, stress-free", "what_changes": "M", "about": "These values are gathered from the members' own records, and the series may have further members that aren't given here. A pair of members is compared in the methods that have both. The methods disagree on it if two put it in opposite orders, each by more than any stated margin, and it's otherwise too close to tell if one is within that margin. Signs are counted likewise. A percentage is null where the mean size is within the margin. Agreement between methods doesn't show that they're right.", "quantities": [{"quantity": "1000 over the mean static permittivity", "methods_and_checks": [{"for": ["Ca"], "about": "DFT in VASP at 0 K, in small ordered cells, from structures that the learned potential PET-MAD proposed. Each functional has its own relaxations. Of the checks against measurements that bear on such cells, r²SCAN+rVV10 passed 2 and missed 1, as the members' records say. It missed the check of changes with doping and alloying. A doped cell is one arrangement in one shape of cell, either of which can decide the sign of a change."}, {"for": ["Mg"], "about": "DFT in VASP at 0 K, in small ordered cells, from structures that the learned potential PET-MAD proposed. Each functional has its own relaxations. Of the checks against measurements that bear on such cells, r²SCAN+rVV10 passed 2 and missed 1, as the members' records say. It missed the check of changes with doping and alloying. A doped cell is one arrangement in one shape of cell, either of which can decide the sign of a change. Measured films of about Mg₁₃Be₃O₁₆ have a permittivity of 18 (Lee and others), nearly twice MgO's, which this method misses: r²SCAN+rVV10 gives about 9.6, against MgO's 9.5."}], "members": [{"member": "Ca", "r²SCAN+rVV10": 65.4, "PBEsol": 58.3, "LDA": 61.6}, {"member": "Mg", "r²SCAN+rVV10": 57.6, "PBEsol": 55.8, "LDA": 60.3}], "agreement": {"margin": 0.6, "all methods": {"on_each_member's_sign": {"agree": 2, "disagree": 0}, "on_each_pair's_order": {"agree": 1, "disagree": 0}}, "PBEsol against r²SCAN+rVV10": {"on_each_member's_sign": {"agree": 2, "disagree": 0}, "on_each_pair's_order": {"agree": 1, "disagree": 0}, "mean_difference": -4.45, "mean_absolute_difference_as_percent_of_the_mean_size": 7.2, "mean_absolute_difference_in_changes_between_members_as_percent_of_their_mean_size": 67.9}, "LDA against r²SCAN+rVV10": {"on_each_member's_sign": {"agree": 2, "disagree": 0}, "on_each_pair's_order": {"agree": 1, "disagree": 0}, "mean_difference": -0.55, "mean_absolute_difference_as_percent_of_the_mean_size": 5.3, "mean_absolute_difference_in_changes_between_members_as_percent_of_their_mean_size": 83.3}}}, {"quantity": "the permittivity between fields of ±1 MV/cm along the most polarisable axis", "methods_and_checks": ["DFT in VASP at 0 K, in small ordered cells, from structures that the learned potential PET-MAD proposed. Each functional has its own relaxations. For such cells it has no check against measurements. A doped cell is one arrangement in one shape of cell, either of which can decide the sign of a change."], "members": [{"member": "Ca", "r²SCAN+rVV10": 15.4, "PBEsol": 17.3, "LDA": 16.3}, {"member": "Mg", "r²SCAN+rVV10": 19.8, "PBEsol": 19.9, "LDA": 18.5}], "agreement": {"margin": 0.6, "all methods": {"on_each_member's_sign": {"agree": 2, "disagree": 0}, "on_each_pair's_order": {"agree": 1, "disagree": 0}}, "PBEsol against r²SCAN+rVV10": {"on_each_member's_sign": {"agree": 2, "disagree": 0}, "on_each_pair's_order": {"agree": 1, "disagree": 0}, "mean_difference": 1.0, "mean_absolute_difference_as_percent_of_the_mean_size": 5.7, "mean_absolute_difference_in_changes_between_members_as_percent_of_their_mean_size": 40.9}, "LDA against r²SCAN+rVV10": {"on_each_member's_sign": {"agree": 2, "disagree": 0}, "on_each_pair's_order": {"agree": 1, "disagree": 0}, "mean_difference": -0.2, "mean_absolute_difference_as_percent_of_the_mean_size": 6.3, "mean_absolute_difference_in_changes_between_members_as_percent_of_their_mean_size": 50.0}}}, {"quantity": "the gap, in eV", "methods_and_checks": ["DFT in VASP at 0 K, in small ordered cells, from structures that the learned potential PET-MAD proposed. Each functional has its own relaxations, but for the hybrids and any G₀W₀, which are on the r²SCAN+rVV10 structures. Of the checks against measurements that bear on such cells, HSE06 passed 1 and missed none, as the members' records say. A doped cell is one arrangement in one shape of cell, either of which can decide the sign of a change."], "members": [{"member": "Ca", "r²SCAN+rVV10": 4.07, "PBEsol": 3.46, "LDA": 3.35, "HSE06": 5.23, "dielectric-dependent hybrid": 6.05}, {"member": "Mg", "r²SCAN+rVV10": 4.91, "PBEsol": 3.95, "LDA": 4.26, "HSE06": 5.81, "dielectric-dependent hybrid": 6.99}], "agreement": {"margin": 0.02, "all methods": {"on_each_member's_sign": {"agree": 2, "disagree": 0}, "on_each_pair's_order": {"agree": 1, "disagree": 0}}, "PBEsol against r²SCAN+rVV10": {"on_each_member's_sign": {"agree": 2, "disagree": 0}, "on_each_pair's_order": {"agree": 1, "disagree": 0}, "mean_difference": -0.785, "mean_absolute_difference_as_percent_of_the_mean_size": 17.5, "mean_absolute_difference_in_changes_between_members_as_percent_of_their_mean_size": 41.7}, "LDA against r²SCAN+rVV10": {"on_each_member's_sign": {"agree": 2, "disagree": 0}, "on_each_pair's_order": {"agree": 1, "disagree": 0}, "mean_difference": -0.685, "mean_absolute_difference_as_percent_of_the_mean_size": 15.3, "mean_absolute_difference_in_changes_between_members_as_percent_of_their_mean_size": 8.3}, "HSE06 against r²SCAN+rVV10": {"on_each_member's_sign": {"agree": 2, "disagree": 0}, "on_each_pair's_order": {"agree": 1, "disagree": 0}, "mean_difference": 1.03, "mean_absolute_difference_as_percent_of_the_mean_size": 22.9, "mean_absolute_difference_in_changes_between_members_as_percent_of_their_mean_size": 31.0}, "dielectric-dependent hybrid against r²SCAN+rVV10": {"on_each_member's_sign": {"agree": 2, "disagree": 0}, "on_each_pair's_order": {"agree": 1, "disagree": 0}, "mean_difference": 2.03, "mean_absolute_difference_as_percent_of_the_mean_size": 45.2, "mean_absolute_difference_in_changes_between_members_as_percent_of_their_mean_size": 11.9}}}]}